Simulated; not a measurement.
{"formula": "Ti2CS", "space_group": "P6_3/mmc", "property": "sound speeds, the Debye temperature, and rough estimates of the thermal conductivity", "method": {"name": "Christoffel's equation for sound, starting from the crystal as relaxed in r²SCAN+D4", "program": "dft", "run_in": "r²SCAN+D4", "by_quantity": ["Debye temperature, longitudinal speed of sound, transverse speed of sound: r²SCAN+D4, from the elastic constants"], "in_general": "The elastic constants, from strained cells in the ground state's own method, give the speeds and the Debye temperature. Cahill's model gives the conductivity of a glass, and Slack's formula a rough one for the crystal, with no scattering calculated and the anharmonicity guessed from Poisson's ratio. In our test on 51 measured crystals, with r²SCAN's elastic constants, Slack's was typically off by a factor of 2.6, either way. The ground state's own program gives the stresses. Our own scripts fit the elastic constants to them, and apply the published formulas."}, "values": {"longitudinal_sound_speed_of_a_polycrystal_in_km/s": 9.05, "shear_sound_speed_of_a_polycrystal_in_km/s": 5.54, "Debye_mean_of_the_sound_speeds_in_km/s": 6.1, "highest_sound_speed_in_any_direction_in_km/s": 9.33, "lowest_sound_speed_in_any_direction_in_km/s": 5.21, "acoustic_impedance_of_a_polycrystal_in_MRayl": 42.5, "Debye_temperature_from_the_elastic_constants_in_K": 786, "least_lattice_thermal_conductivity_at_300_K_by_Cahill's_model_in_W/(m_K)": 1.48, "lattice_thermal_conductivity_at_300_K_by_Slack's_formula_in_W/(m_K)": null}, "structure": {"cell": {"a": 3.194, "c": 11.194}, "sites": [["Ti", "4f", "1/3", "2/3", 0.5991], ["C", "2a", 0, 0, 0], ["S", "2c", "1/3", "2/3", 0.25]], "relaxed_in": "r²SCAN+D4", "starting_structure": "a measured one from the Crystallography Open Database"}, "notes_on_the_results": {"notes": ["Sound, from the elastic constants by the DFT code's r²SCAN+D4: in a polycrystal 9.05 km/s lengthwise and 5.54 in shear, from a bulk modulus of 192 GPa, a shear modulus of 144 GPa and a density of 4.69 g/cm³. Its acoustic impedance is 42.5 MRayl.", "The three waves' speeds in km/s are 8.73, 5.99 and 5.21 along a; 9.05, 5.99 and 5.99 along c. Over all directions they range from 5.21 to 9.33.", "Debye temperature: 786 K, from a mean speed of 6.10 km/s, which is over the single crystal's directions and weights the slowest waves most.", "Cahill's model gives 1.48 W/(m K) at 300 K for the conductivity that its lattice would have as a glass, which is roughly the least that it could have.", "In r²SCAN+D4 it is a metal, whose electrons carry and scatter heat, so Slack's estimate is left out.", "A scan of these strained cells with the program dftd4 found no sharp step in D4."]}, "run_times": {"this_calculation": ["r²SCAN+D4 relaxation in a fixed cell for the elastic constants, 5 runs (8 atoms, 2,646 k-points): from 10 s (3 steps) to 2.6 min (5 steps) on 16 vCPUs, summing to 4.1 min.", "dftd4, D4 dispersion coefficients under strain (8 atoms): 1 s on 4 vCPUs (Intel Xeon).", "Together these used 66 vCPU-minutes."]}}